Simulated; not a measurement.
{"formula": "W3Mo2Cr", "space_group": "Cmmm", "property": "Bader charges", "method": {"name": "r²SCAN, with Bader's analysis of the density", "program": "our DFT code", "known_error": "In our tests on over 100 crystals, our DFT code's and VASP's mean charges of an element differed by 0.01 e in the median, and by about 0.3 e at most, in perchlorates, where our DFT code's match a calculation with all the electrons."}, "notes": ["Sites are numbered by element in the order of the structure's list, and are given only where an element's atoms differ by 0.05 e or more.", "A Bader charge is not an oxidation state: in a salt it's usually smaller, and in an alloy it also counts how the atoms share the space.", "Our own script averages the atoms' charges, and gives any maximum of the density on a bond between two like atoms of a non-metal or metalloid to those atoms.", "Electrons between the atoms, as in an electride, count as an atom's unless the density has a maximum there.", "The values leave out spin–orbit coupling.", "The remaining notes are on the crystal's structure and ground state.", "r²SCAN puts the magnetic metals Cr, Fe and Co too low in energy beside many of their compounds, so one that has been made can seem unstable, most of all where that element is among its competing phases."], "caution": "The crystal's structure or ground state is in some doubt; see the notes after the results.", "values": {"mean_charges_e": {"W": -0.11, "Mo": 0.02, "Cr": 0.31}, "charges_of_unlike_sites_e": {"Mo1": 0.06, "Mo2": -0.03, "Mo3": 0.02}, "mean_basin_volumes_Å3": {"W": 16.6, "Mo": 14.8, "Cr": 11.2}}, "structure": {"cell": {"a": 4.403, "b": 13.223, "c": 6.225}, "sites": [["W", "4k", 0, 0, 0.2535], ["W", "8n", 0, 0.3313, 0.2566], ["Mo", "2b", 0.5, 0, 0], ["Mo", "2c", 0.5, 0, 0.5], ["Mo", "4i", 0, 0.1669, 0], ["Cr", "4j", 0, 0.1679, 0.5]], "relaxed_in": "r²SCAN", "starting_structure": "a calculated one from the Alexandria database"}, "ground_state": {"method": "r²SCAN", "program": "our DFT code", "energy_above_hull_meV_per_atom": 82, "magnetic_order": "ferromagnetic", "kind_of_order_is_decided_in_this_method": false}, "notes_on_the_results": {"notes": ["The remaining notes are on the crystal's structure and ground state.", "The magnetic order is undecided, since the lowest states are too close to rank with confidence. DFT often gives a metal weak moments that the real one lacks, so this one's may not be real."]}, "run_times": {"this_property": ["Our DFT code, r²SCAN single point with Bader charges (24 atoms, 252 k-points, spin-polarised): 3.7 min on 16 vCPUs (Intel Xeon)."]}}